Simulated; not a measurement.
{"formula": "Rb2Cu2TiS4", "space_group": "P4_2/mcm", "property": "point defect", "of": {"defect": "Ba on Rb's site"}, "method": {"name": "HSE06 supercell at one k-point, with the atoms held where r²SCAN left them after a search in PBEsol, and corrected for its size", "program": "VASP 6.6.1, with our DFT code for the band gap and the permittivities, and pydefect 0.10.1 for the correction"}, "notes": ["Charges from +1 to −1 were calculated, in a supercell of 72 atoms whose images lie 11.2 Å apart. There, at one mean-value k-point, away from Γ, VASP relaxed ten defect structures with PBEsol, and then, with r²SCAN, the best at each charge that the defect held. A relaxation stops, often at its first step in the second functional, once it is predicted to gain under 4 meV more in the first or 8 meV in the second, and that gain is counted. One that runs out of steps may have up to 50 meV left. The size correction (after Kumagai and Oba) uses a static permittivity of 7.1 to 8.1 by axis.", "Only the nearest neighbours are listed, so longer bonds may be left out.", "The remaining notes are on the crystal's structure and ground state.", "r²SCAN puts Cu's and Ag's filled d levels too high, so such a compound's gap is typically 0.6 to 1.1 eV too narrow, and can close."], "caution": "Some of these results are doubtful; see the notes after them.", "structure": {"cell": {"a": 5.591, "c": 13.294}, "sites": [["Rb", "4i", 0.2611, 0.2611, 0], ["Cu", "4e", 0, 0.5, 0.25], ["Ti", "2b", 0, 0, 0.25], ["S", "8o", 0.2387, 0.2387, 0.3454]], "relaxed_in": "r²SCAN", "starting_structure": "a measured one from the Crystallography Open Database"}, "values": {"host_band_gap_eV": 2.64, "stable_charges": [1, 0], "further_charges_may_be_stable": true, "transition_levels": [{"charges": "+1/0", "above_valence_band_eV": 2.19, "below_conduction_band_eV": 0.44}]}, "ground_state": {"method": "r²SCAN", "program": "our DFT code", "energy_above_hull_meV_per_atom": 0, "magnetic_order": "none"}, "notes_on_the_results": {"notes": ["VASP then ran HSE06 on three of the defect's structures and on the perfect cell, with the atoms held. Those are the states that were stable in r²SCAN or might become so, and the hybrid hasn't tested any other charge. The valence-band top is the perfect cell's highest level, moved by r²SCAN's step from its k-point to the true top, and the gap of 2.6 eV is HSE06's by our DFT code.", "As the Fermi level rises through the gap, the defect's charge goes from +1 to 0. (+1/0) lies 2.19 eV above the valence-band top and 0.44 eV below the conduction-band bottom. No negative state was found to be stable in the gap (but no starting structure put a second electron into the first one's distortion).", "Counting from the valence-band top, the study from r²SCAN's energies, in the same gap, has (+1/0) at 2.02 eV. That study's energy at a charge of 0 isn't plain r²SCAN's, whose self-interaction tends to spread a carrier. The trapped electron's energy is taken from its orbital, as calculated in the same structure without that carrier.", "At a charge of +1, it has 8 S at 3.36 to 3.44 Å, 4 Cu at 3.82 Å, 2 Ti at 3.87 Å and 4 Rb at 3.93 to 4.19 Å, where Rb had 8 S at 3.47 Å, 4 Rb at 3.78 to 4.13 Å, 4 Cu at 3.87 Å and 2 Ti at 3.91 Å. At a charge of 0, with one unpaired electron and 72% of the atoms' spin on two Ti, it has 8 S at 3.26 to 3.53 Å, 2 Ti at 3.82 Å, 4 Cu at 3.83 Å and 3 Rb at 4.02 Å, where Rb had 8 S at 3.47 Å, 4 Rb at 3.78 to 4.13 Å, 4 Cu at 3.87 Å and 2 Ti at 3.91 Å (of which 1 Rb is now 4.03 Å away).", "With self-interaction taken out, the study in r²SCAN traps an electron 0.61 eV from the conduction-band bottom, at a charge of 0. Methods can differ by half an eV or more on such a carrier, even on one structure.", "At a charge of −1 the extra electrons spread widely from each of the search's usual starting structures that settled in PBEsol, whose conduction band lies too low. So four distorted starting structures were relaxed again at a k-point where that band lies 0.16 eV higher. None gave a settled structure with those electrons localised in the gap. A DX centre isn't ruled out.", "HSE06 often makes so wide a gap too narrow, by a few tenths of an eV or, in the widest, by over 2 eV, so levels may lie further from one edge or both than is given, and one just inside the true gap may be missed."], "on_the_method": {"known_error": "Twenty donors' levels were 0.13 eV from measured ones on average, but the eight deeper than 0.1 eV were 0.3 off and the worst 1.2."}}, "run_times": {"this_property": ["Our DFT code, r²SCAN single point (18 atoms, 32 k-points): 9 s on 4 vCPUs (AMD EPYC).", "Our DFT code, HSE06 single point with band energies (18 atoms, 32 k-points, bands at 1 k-point): 68 s on 16 vCPUs (Intel Xeon).", "Our DFT code, r²SCAN single point with band energies (18 atoms, 64 k-points, bands at 4 k-points): 28 s on 4 vCPUs (Intel Xeon).", "Our DFT code, r²SCAN DFPT Γ-point phonons, permittivity and Born charges with their ground state (18 atoms, 32 k-points, further k-points of its own for the field's response): 53 s on 16 vCPUs (Intel Xeon).", "pydefect, finite-size charge corrections, 18 runs: 1 to 3 s each on 4 vCPUs (AMD EPYC), summing to 39 s.", "Its runs, timed or not, include those on the perfect crystal, and the semilocal search for the defect's structures."]}}